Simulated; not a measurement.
{"material": "amorphous Hf₆₄Ti₃₆ oxide", "family": "amorphous high-κ oxides", "design": {"base": "Hf", "second": "Ti", "second_percent": 36, "third": null, "third_percent": 0, "fourth": null, "fourth_percent": 0, "nitrogen": 0}, "nominal_atomic_percent": {"Hf": 21.33, "O": 66.67, "Ti": 12.0}, "method": "One cell of this glass, which learned potentials quenched from the melt and DFT then relaxed. One cell's values scatter about the glass's. Springs kept the hot anions from pairing. So fast a quench leaves more disorder than a real glass has, and the composition may really crystallise or unmix. VASP then calculated the cells in r²SCAN+rVV10 at one k-point, without spin. A learned potential proposes how the ions follow a strain or a field, and directions in which it slides are pinned. That can leave one cell's modulus a fifth too high. The moduli are Voigt's averages, an upper bound. Neighbours are counted within 1.32 times the cation's usual distance to its three nearest anions, and their means are over the cations. The mean bond length averages each kind of bond's median. The formation energy is from the elements' crystals and molecules, with no correction. The electrons' responses are plain r²SCAN's. The spectrum is of independent electrons on a finer mesh, with the empty bands raised by HSE06's shift. Tauc's line is fitted where α is 30,000 to 200,000 per cm, and no gap is given where it ends well below the cells' lowest transitions. The index is at 633 nm, from ε∞ in a finite field, with that spectrum's dispersion.", "check_against_measurements": {"summary": "Against measurements on dense films and bulk glasses of oxides and oxynitrides, this method's mean error, and its root-mean-square error in a change, were: density 1% low and 5% (45 cases); Young's modulus 18% low and 21% (29 cases); index 1% high and 3% (34 cases); dielectric constant κ 3% low and 37% (76 cases); Tauc gap 13% low and 23% (31 cases, and 1 with no value). Over amorphous materials of all sorts, they were 1% high and 2% for 50 bond lengths, and 1% high and 13% for 53 coordination numbers. No formation energy or thermal conductivity was compared.", "properties": {"density": {"bar": "met", "least_change_taken_as_resolved": "12%"}, "Young's modulus": {"bar": "missed, with an error in a change of 21% (23% among films), against a bar of 11% and 64% for predicting no change", "least_change_taken_as_resolved": "26%"}, "refractive index": {"bar": "missed, with an error in a change of 4.1% among films, against a bar of 3.5% and 19% for predicting no change", "least_change_taken_as_resolved": "7%"}, "dielectric constant κ": {"bar": "missed, with an error in a change of 37% (45% among films), against a bar of 15% and 90% for predicting no change", "least_change_taken_as_resolved": "57%"}, "Tauc gap": {"bar": "missed, with an error in a change of 23%, against a bar of 9% and 39% for predicting no change", "least_change_taken_as_resolved": "26%"}, "mean bond length": {"bar": "missed, with an error in a change of 2.7% among films, against a bar of 2% and 22% for predicting no change", "least_change_taken_as_resolved": "4%"}, "mean coordination number": {"bar": "missed, with an error in a change of 13% (15% among films), against a bar of 10% and 69% for predicting no change", "least_change_taken_as_resolved": "17%"}}}, "atoms_in_the_cell": {"Hf": 22, "O": 68, "Ti": 12}, "density_g_per_cm3": 7.497, "youngs_modulus_gpa": 137.641, "mean_coordination": 6.147, "mean_bond_length_angstrom": 2.047, "formation_energy_ev_per_atom": -3.579, "bulk_modulus_gpa": 102.661, "shear_modulus_gpa": 53.911, "failures": [], "structure_from_the_learned_potential": {"cubic_cell_side_angstrom": 10.769, "positions_angstrom": {"Hf": [[8.096, 1.06, 9.214], [6.104, 5.377, 3.499], [10.698, 7.443, 3.963], [5.931, 9.785, 6.552], [6.888, 3.376, 6.438], [0.511, 10.416, 9.377], [4.971, 0.916, 4.008], [9.029, 7.227, 9.515], [1.233, 5.791, 8.336], [9.873, 1.606, 1.39], [2.06, 10.279, 2.989], [6.753, 6.711, 6.583], [2.717, 1.039, 6.515], [0.513, 5.125, 0.683], [2.21, 7.827, 0.135], [7.796, 4.324, 0.9], [9.221, 9.756, 6.87], [4.316, 5.419, 0.998], [2.502, 2.66, 9.941], [9.871, 4.224, 3.58], [9.69, 9.375, 1.485], [2.37, 4.138, 5.636]], "O": [[5.89, 3.559, 0.561], [7.239, 6.695, 4.384], [6.775, 2.097, 4.846], [2.812, 8.927, 1.703], [10.316, 3.744, 7.851], [9.674, 5.855, 4.862], [0.674, 0.69, 2.103], [3.264, 1.284, 8.498], [8.98, 8.399, 3.356], [3.529, 2.508, 5.1], [10.674, 5.931, 2.548], [3.962, 4.373, 10.079], [8.031, 2.3, 0.221], [4.57, 6.912, 3.135], [1.95, 7.897, 4.511], [1.707, 7.733, 7.566], [9.331, 2.247, 3.302], [0.48, 8.936, 2.738], [10.002, 3.675, 1.443], [2.303, 6.03, 1.181], [6.761, 10.371, 4.545], [4.382, 7.398, 0.477], [7.903, 5.087, 6.934], [9.358, 3.412, 5.532], [1.373, 10.397, 7.421], [3.448, 5.807, 5.306], [8.075, 2.426, 7.783], [9.914, 0.741, 8.082], [1.995, 10.58, 5.008], [0.616, 9.193, 0.184], [4.009, 1.606, 0.132], [4.934, 6.634, 7.648], [10.548, 8.621, 5.724], [0.491, 6.749, 10.174], [7.463, 10.521, 7.681], [3.222, 1.335, 2.847], [8.997, 5.422, 10.567], [9.876, 8.997, 8.609], [7.894, 4.435, 2.943], [9.475, 0.152, 10.63], [8.659, 8.158, 0.437], [3.515, 8.773, 6.38], [7.784, 8.542, 6.103], [2.032, 3.387, 1.178], [1.31, 3.795, 3.849], [4.725, 0.51, 6.074], [5.015, 9.46, 8.36], [5.532, 8.075, 5.417], [10.061, 6.359, 7.91], [1.192, 2.359, 6.409], [4.945, 10.023, 0.491], [6.144, 0.863, 9.702], [6.056, 1.37, 2.378], [4.225, 4.231, 2.749], [5.903, 4.826, 5.409], [7.435, 7.262, 8.39], [8.668, 0.148, 2.378], [2.826, 9.339, 9.52], [6.484, 8.65, 2.395], [2.815, 4.301, 7.683], [4.228, 9.844, 3.479], [5.502, 3.72, 7.84], [2.991, 6.599, 9.212], [9.263, 0.588, 5.503], [6.314, 5.739, 1.444], [1.21, 4.285, 9.739], [0.97, 1.443, 10.165], [0.912, 5.323, 6.309]], "Ti": [[4.359, 4.963, 8.385], [4.384, 10.722, 9.7], [8.189, 1.009, 4.094], [2.731, 3.091, 2.793], [10.091, 2.293, 6.904], [7.264, 8.512, 3.973], [3.779, 7.44, 4.724], [1.562, 8.977, 6.175], [9.75, 5.108, 6.595], [4.756, 8.726, 1.789], [3.585, 8.091, 8.138], [5.822, 1.792, 0.636]]}}, "structure_relaxed_by_dft": {"cubic_cell_side_angstrom": 10.738, "positions_angstrom": {"Hf": [[8.059, 1.056, 9.173], [6.102, 5.324, 3.485], [10.679, 7.412, 3.966], [5.913, 9.757, 6.536], [6.796, 3.345, 6.437], [0.498, 10.4, 9.362], [4.954, 0.885, 4.012], [9.014, 7.225, 9.479], [1.228, 5.782, 8.295], [9.882, 1.595, 1.332], [2.041, 10.182, 3.015], [6.731, 6.668, 6.548], [2.71, 1.052, 6.516], [0.468, 5.132, 0.662], [2.195, 7.812, 0.126], [7.79, 4.306, 0.896], [9.203, 9.735, 6.833], [4.281, 5.408, 1.031], [2.458, 2.653, 9.977], [9.869, 4.198, 3.565], [9.651, 9.348, 1.487], [2.398, 4.168, 5.596]], "O": [[5.875, 3.542, 0.555], [7.222, 6.665, 4.354], [6.749, 2.108, 4.809], [2.837, 8.924, 1.671], [10.279, 3.743, 7.853], [9.62, 5.838, 4.831], [0.639, 0.602, 2.119], [3.189, 1.281, 8.529], [8.973, 8.382, 3.367], [3.524, 2.51, 5.069], [10.669, 5.901, 2.547], [3.9, 4.356, 10.08], [8.034, 2.299, 0.201], [4.57, 6.875, 3.071], [1.965, 7.977, 4.461], [1.741, 7.688, 7.51], [9.348, 2.222, 3.272], [0.493, 8.83, 2.673], [9.97, 3.664, 1.429], [2.283, 6.026, 1.165], [6.713, 10.336, 4.551], [4.391, 7.37, 0.456], [7.869, 5.02, 6.883], [9.415, 3.392, 5.493], [1.358, 10.375, 7.406], [3.409, 5.873, 5.239], [8.044, 2.405, 7.719], [9.884, 0.74, 8.053], [2.003, 10.584, 5.024], [0.606, 9.168, 0.176], [3.981, 1.595, 0.17], [4.913, 6.623, 7.615], [10.534, 8.594, 5.716], [0.486, 6.75, 10.107], [7.443, 10.472, 7.67], [3.198, 1.274, 2.852], [9.021, 5.411, 10.545], [9.858, 8.974, 8.583], [7.877, 4.389, 2.94], [9.416, 0.121, 10.58], [8.632, 8.109, 0.455], [3.545, 8.805, 6.38], [7.765, 8.508, 6.082], [2.003, 3.367, 1.208], [1.306, 3.766, 3.848], [4.73, 0.554, 6.098], [5.013, 9.437, 8.36], [5.526, 8.037, 5.391], [10.021, 6.334, 7.87], [1.216, 2.387, 6.422], [4.943, 10.003, 0.489], [6.105, 0.887, 9.661], [6.028, 1.353, 2.385], [4.208, 4.197, 2.763], [5.846, 4.83, 5.418], [7.409, 7.208, 8.358], [8.611, 0.156, 2.348], [2.814, 9.33, 9.489], [6.483, 8.656, 2.389], [2.824, 4.36, 7.627], [4.207, 9.746, 3.528], [5.452, 3.687, 7.868], [2.986, 6.595, 9.202], [9.225, 0.569, 5.462], [6.305, 5.702, 1.439], [1.211, 4.278, 9.706], [0.868, 1.477, 10.233], [0.906, 5.315, 6.257]], "Ti": [[4.343, 4.973, 8.405], [4.353, 10.694, 9.677], [8.17, 1.022, 4.039], [2.724, 3.036, 2.809], [10.083, 2.3, 6.888], [7.254, 8.486, 3.97], [3.803, 7.496, 4.651], [1.577, 8.971, 6.161], [9.714, 5.087, 6.557], [4.764, 8.683, 1.762], [3.602, 8.071, 8.116], [5.799, 1.783, 0.635]]}}, "run_times": ["melt and quench on the learned potential PET-MAD-S 1.6 (with VASP's single points, to correct its pressure), 5 runs (99 to 102 atoms): 3,568 to 11,456 s each on 4 vCPUs (AMD EPYC, Intel Xeon).", "r²SCAN+rVV10 relaxation in VASP, 6 runs (99 to 102 atoms): 411 to 2,823 s each on 16 vCPUs (AMD EPYC, Intel Xeon).", "r²SCAN response to a field in VASP, 4 runs (99 to 102 atoms): 1,537 to 2,016 s each on 16 vCPUs (AMD EPYC).", "r²SCAN+rVV10 force constants in VASP, 4 runs (99 to 102 atoms): 817 to 1,241 s each on 16 vCPUs (AMD EPYC).", "r²SCAN+rVV10 elastic constants in VASP, 6 runs (99 to 102 atoms): 1,079 to 3,693 s each on 16 vCPUs (AMD EPYC, Intel Xeon).", "HSE06 levels in VASP, 4 runs (99 to 102 atoms): 197 to 320 s each on 16 vCPUs (AMD EPYC, Intel Xeon).", "r²SCAN optical spectrum in VASP, 4 runs (99 to 102 atoms): 636 to 995 s each on 16 vCPUs (AMD EPYC, Intel Xeon).", "melt and quench on the learned potential PET-MAD-S 1.6 (99 atoms): 4,744 s on 4 vCPUs (Intel Xeon)."]}